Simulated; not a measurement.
{"formula": "Bi6CoO8(SO4)2", "space_group": "C2", "property": "phonon spectrum", "method": {"name": "harmonic phonons by finite displacements in r²SCAN+U", "program": "The DFT code for the forces and phonopy 4.13 for the dynamical matrices, with our own scripts for the force constants, their interpolation and the sums", "known_error": "In our tests of r²SCAN on magnetic insulators, mostly with a U, the highest optical frequency at Γ, without any longitudinal shift, was typically 1% from the measured one and at worst 35% (17 crystals), and the entropy, which lacks the spins' part, up to 22% too low (4). Those tests had phonopy's usual interpolation, and not this one, which hasn't been tested against measurement. It's least sure for the softest sound waves, which it can make too stiff or too soft, and so for the displacements, above all in layers, chains or molecules."}, "notes": ["The force constants are from frozen waves at 6 distinct wavevectors, on a superlattice that is at least 11 Å across.", "The LO–TO splitting is from Born charges and ε∞ found by perturbation theory with PBEsol+U, on the crystal as relaxed in PBEsol+U, with a U of 3.32 eV on Co, so the longitudinal modes and the highest frequency are less sure than the rest.", "The optical frequencies at Γ are without the shift of the longitudinal modes.", "The sums over the modes are given whether or not the crystal survives to each temperature, and leave out anharmonicity, thermal expansion and the spins' part.", "An instability between the calculated wavevectors could be missed, as could a weak one to a uniform strain.", "The Debye temperature is that of a Debye spectrum with the same mean frequency, and can lie far from the usual one, which rests on the sound waves.", "Wavevectors q are in the reciprocal axes of the conventional cell.", "The vibrations are calculated without spin–orbit coupling, which can shift them with such heavy atoms.", "The remaining notes are on the crystal's structure and ground state.", "In our tests on oxides, the gap in r²SCAN with a U missed measured ones by 0.5 eV on average, and was about as often too wide as too narrow.", "With spin–orbit coupling a gap in r²SCAN+U is usually too narrow, so it needn't be nearer the real one than the gap without.", "r²SCAN+U can choose the wrong magnetic order, or give one to a crystal that really has none."], "caution": "The crystal's structure or ground state is in some doubt; see the notes after the results.", "structure": {"cell": {"a": 15.321, "b": 5.597, "c": 11.209, "beta": 131.02}, "sites": [["Bi", "4c", 0.0212, -0.005, 0.6934], ["Bi", "4c", 0.1541, 0.5, 0.6459], ["Bi", "4c", 0.1601, 0.5781, 0.994], ["Co", "2a", 0, 0.0243, 0], ["S", "4c", 0.1496, 0.4605, 0.2886], ["O", "2b", 0, 0.2697, 0.5], ["O", "2b", 0, 0.7502, 0.5], ["O", "4c", 0.0695, 0.4873, 0.3197], ["O", "4c", 0.0911, 0.9277, 0.9465], ["O", "4c", 0.1187, 0.237, 0.1945], ["O", "4c", 0.1325, 0.6675, 0.1912], ["O", "4c", 0.163, 0.7271, 0.813], ["O", "4c", 0.1727, 0.2308, 0.8156], ["O", "4c", 0.2294, 0.9442, 0.5659]], "relaxed_in": "r²SCAN+U (U = 2.3 eV on Co)", "starting_structure": "a calculated one from the Materials Project"}, "values": {"has_imaginary_modes": false, "highest_frequency_cm-1": 1195, "optical_frequencies_at_gamma_cm-1": [52, 56, 58, 60, 68, 69, 73, 76, 84, 85, 87, 88, 93, 95, 95, 99, 106, 108, 112, 128, 129, 135, 139, 150, 151, 155, 172, 193, 193, 217, 218, 228, 248, 256, 265, 286, 298, 302, 324, 341, 397, 404, 415, 418, 421, 436, 442, 443, 451, 458, 468, 513, 527, 532, 546, 572, 582, 584, 591, 596, 616, 616, 626, 630, 974, 977, 1018, 1036, 1061, 1067, 1162, 1172], "highest_longitudinal_frequency_at_gamma_cm-1": 1195, "frequencies_at_zone_boundary_cm-1": {"q = (1, 0, 1/2)": [23, 30, 48, 48, 54, 60, 60, 69, 70, 75, 80, 82, 84, 89, 92, 93, 95, 100, 102, 107, 109, 109, 124, 130, 139, 149, 150, 156, 159, 181, 194, 198, 220, 223, 229, 239, 248, 280, 281, 286, 307, 322, 342, 398, 411, 411, 421, 425, 437, 439, 445, 457, 459, 466, 523, 528, 549, 554, 583, 583, 585, 593, 602, 612, 620, 620, 642, 974, 977, 1018, 1036, 1067, 1090, 1171, 1187], "q = (1, 0, 0)": [30, 37, 37, 40, 45, 58, 68, 69, 73, 74, 80, 81, 85, 86, 90, 90, 97, 101, 103, 104, 104, 113, 126, 126, 138, 143, 149, 161, 162, 166, 188, 197, 216, 219, 222, 246, 265, 274, 288, 299, 322, 330, 356, 391, 411, 421, 423, 426, 432, 437, 449, 452, 466, 489, 504, 536, 549, 552, 560, 585, 587, 596, 600, 612, 619, 622, 641, 975, 977, 1018, 1037, 1069, 1079, 1167, 1180], "q = (0, 0, 1/2)": [33, 34, 38, 44, 53, 55, 63, 66, 67, 75, 79, 79, 82, 87, 88, 91, 97, 103, 105, 111, 111, 116, 127, 133, 141, 141, 152, 159, 161, 166, 194, 196, 213, 219, 225, 228, 275, 287, 289, 299, 318, 328, 374, 394, 413, 418, 419, 428, 433, 446, 449, 465, 476, 493, 503, 537, 541, 557, 560, 586, 589, 595, 600, 615, 620, 622, 630, 975, 977, 1018, 1037, 1066, 1075, 1171, 1180], "q = (1/2, 1/2, 1/2)": [36, 44, 46, 54, 57, 62, 68, 70, 70, 74, 78, 82, 88, 89, 91, 94, 97, 102, 106, 106, 110, 121, 126, 130, 137, 145, 145, 154, 165, 168, 190, 202, 211, 223, 243, 257, 268, 275, 299, 323, 342, 351, 374, 408, 415, 421, 426, 428, 433, 441, 444, 462, 466, 495, 500, 521, 532, 540, 559, 584, 586, 590, 593, 620, 623, 631, 636, 974, 975, 1035, 1054, 1056, 1080, 1162, 1166], "q = (1/2, 1/2, 0)": [40, 46, 49, 52, 58, 60, 63, 68, 74, 76, 80, 81, 84, 89, 90, 94, 98, 102, 105, 109, 110, 120, 126, 136, 140, 143, 151, 152, 162, 166, 188, 202, 212, 220, 243, 254, 266, 274, 302, 325, 344, 348, 372, 409, 418, 420, 423, 429, 432, 442, 446, 462, 467, 490, 501, 518, 532, 546, 559, 584, 585, 591, 592, 620, 623, 632, 634, 974, 975, 1035, 1054, 1057, 1077, 1164, 1166]}, "dispersion_cm-1": {"(ζ, 0, 0)": {"ζ = 0": [0, 0, 0, 53, 57, 58, 60, 67, 69, 73, 76, 84, 85, 88, 88, 93, 95, 99, 106, 108, 112, 128, 129, 130, 135, 139, 151, 153, 155, 172, 193, 193, 217, 224, 234, 249, 265, 274, 286, 300, 302, 334, 350, 397, 404, 416, 421, 424, 442, 443, 445, 456, 458, 468, 526, 527, 546, 564, 572, 584, 587, 595, 596, 616, 616, 628, 630, 974, 977, 1018, 1036, 1063, 1067, 1172, 1195], "ζ = 1/2*": [22, 23, 44, 47, 53, 56, 60, 65, 74, 77, 78, 81, 83, 89, 90, 94, 97, 100, 102, 106, 109, 119, 127, 131, 136, 143, 151, 156, 160, 168, 190, 196, 218, 223, 227, 241, 267, 273, 290, 297, 316, 328, 355, 395, 406, 419, 421, 425, 435, 440, 446, 454, 466, 476, 518, 536, 545, 558, 563, 585, 587, 595, 599, 614, 618, 624, 637, 975, 977, 1018, 1037, 1065, 1075, 1170, 1189], "ζ = 1": [30, 37, 37, 40, 45, 58, 68, 69, 73, 74, 80, 81, 85, 86, 90, 90, 97, 101, 103, 104, 104, 113, 126, 126, 138, 143, 149, 161, 162, 166, 188, 197, 216, 219, 222, 246, 265, 274, 288, 299, 322, 330, 356, 391, 411, 421, 423, 426, 432, 437, 449, 452, 466, 489, 504, 536, 549, 552, 560, 585, 587, 596, 600, 612, 619, 622, 641, 975, 977, 1018, 1037, 1069, 1079, 1167, 1180]}, "(0, ζ, 0)": {"ζ = 0": [0, 0, 0, 52, 56, 58, 60, 68, 71, 76, 77, 84, 87, 88, 93, 93, 95, 98, 106, 106, 110, 112, 129, 133, 135, 139, 150, 151, 155, 172, 193, 197, 218, 218, 228, 248, 256, 268, 286, 298, 324, 341, 352, 402, 415, 416, 418, 436, 442, 443, 451, 453, 466, 479, 513, 530, 532, 552, 572, 582, 585, 591, 597, 616, 618, 626, 640, 974, 977, 1018, 1061, 1063, 1074, 1162, 1172], "ζ = 1/2*": [39, 44, 46, 50, 59, 60, 69, 69, 72, 75, 78, 82, 85, 89, 92, 95, 99, 102, 105, 108, 109, 120, 127, 134, 142, 146, 146, 154, 162, 168, 188, 202, 211, 218, 245, 259, 264, 273, 305, 317, 342, 361, 366, 406, 418, 419, 422, 430, 433, 440, 447, 459, 469, 494, 500, 518, 532, 547, 557, 583, 585, 591, 592, 620, 623, 631, 634, 974, 975, 1035, 1054, 1056, 1079, 1162, 1167], "ζ = 1": [30, 37, 37, 40, 45, 58, 68, 69, 73, 74, 80, 81, 85, 86, 90, 90, 97, 101, 103, 104, 104, 113, 126, 126, 138, 143, 149, 161, 162, 166, 188, 197, 216, 219, 222, 246, 265, 274, 288, 299, 322, 330, 356, 391, 411, 421, 423, 426, 432, 437, 449, 452, 466, 489, 504, 536, 549, 552, 560, 585, 587, 596, 600, 612, 619, 622, 641, 975, 977, 1018, 1037, 1069, 1079, 1167, 1180]}, "(0, 0, ζ)": {"ζ = 0": [0, 0, 0, 52, 58, 59, 60, 67, 69, 73, 78, 84, 85, 88, 89, 93, 95, 99, 104, 108, 112, 115, 128, 129, 135, 149, 151, 155, 159, 172, 193, 193, 217, 224, 236, 249, 265, 278, 286, 301, 302, 332, 391, 397, 404, 415, 421, 436, 442, 443, 450, 458, 468, 482, 513, 527, 534, 546, 578, 584, 588, 594, 596, 616, 616, 626, 630, 975, 977, 1018, 1036, 1067, 1072, 1172, 1178], "ζ = 1/4*": [19, 21, 36, 48, 53, 56, 58, 66, 69, 77, 78, 80, 83, 88, 90, 94, 94, 100, 107, 108, 111, 116, 128, 130, 138, 145, 152, 157, 159, 170, 193, 195, 215, 224, 228, 237, 272, 280, 292, 298, 315, 326, 383, 395, 409, 416, 422, 428, 438, 446, 448, 463, 474, 483, 510, 535, 538, 545, 572, 585, 588, 595, 598, 615, 618, 624, 630, 975, 977, 1018, 1037, 1066, 1074, 1172, 1179], "ζ = 1/2": [33, 34, 38, 44, 53, 55, 63, 66, 67, 75, 79, 79, 82, 87, 88, 91, 97, 103, 105, 111, 111, 116, 127, 133, 141, 141, 152, 159, 161, 166, 194, 196, 213, 219, 225, 228, 275, 287, 289, 299, 318, 328, 374, 394, 413, 418, 419, 428, 433, 446, 449, 465, 476, 493, 503, 537, 541, 557, 560, 586, 589, 595, 600, 615, 620, 622, 630, 975, 977, 1018, 1037, 1066, 1075, 1171, 1180]}}, "density_of_states": {"bin_width_cm-1": 100, "percent_of_modes": [23, 19, 10, 6, 14, 12, 5, 0, 0, 3, 5, 3]}, "mean_frequency_cm-1": 363, "mean_frequency_by_element_cm-1": {"Bi": 108, "Co": 193, "S": 660, "O": 432}, "debye_temperature_of_the_mean_frequency_K": 697, "widest_gap_cm-1": 331, "branch_groups": [{"branches": 30, "range_cm-1": [0, 181], "kinetic_energy_percent": {"Bi": 56, "O": 34}}, {"branches": 2, "range_cm-1": [188, 202], "kinetic_energy_percent": {"O": 54, "Co": 33}}, {"branches": 31, "range_cm-1": [211, 602], "kinetic_energy_percent": {"O": 90}}, {"branches": 4, "range_cm-1": [612, 642], "kinetic_energy_percent": {"O": 85, "S": 12}}, {"branches": 2, "range_cm-1": [973, 977], "kinetic_energy_percent": {"O": 98}}, {"branches": 4, "range_cm-1": [1018, 1103], "kinetic_energy_percent": {"O": 57, "S": 43}}, {"branches": 2, "range_cm-1": [1161, 1195], "kinetic_energy_percent": {"O": 56, "S": 44}}], "zero_point_energy_meV_per_atom": 67.6, "vibrational_free_energy_meV_per_atom": {"50 K": 67, "100 K": 64, "200 K": 49, "298 K": 27, "600 K": -75, "1000 K": -266}, "vibrational_entropy_J_per_K_mol_atoms": {"50 K": 3.5, "100 K": 9.1, "200 K": 18.0, "298 K": 24.9, "600 K": 39.6, "1000 K": 51.6}, "isochoric_heat_capacity_J_per_K_mol_atoms": {"50 K": 5.8, "100 K": 10.2, "200 K": 15.7, "298 K": 18.8, "600 K": 22.7, "1000 K": 24.0}, "isochoric_specific_heat_at_298_K_J_per_g_K": 0.289, "mean_on_site_force_constant_N_per_m": {"Bi": 214, "Co": 181, "S": 1164, "O": 250}, "rms_displacement_along_one_axis_at_298_K_Å": {"Bi": 0.091, "Co": 0.113, "S": 0.104, "O": 0.134}, "rms_displacement_along_one_axis_at_0_K_Å": {"Bi": 0.032, "Co": 0.047, "S": 0.047, "O": 0.067}, "rms_displacement_by_axis_at_298_K_Å": {"Bi": {"a": 0.094, "b": 0.09, "c": 0.093}, "Co": {"a": 0.089, "b": 0.136, "c": 0.089}, "S": {"a": 0.095, "b": 0.118, "c": 0.1}, "O": {"a": 0.132, "b": 0.139, "c": 0.134}}}, "ground_state": {"method": "r²SCAN+U", "program": "dft", "energy_above_hull_meV_per_atom": 0, "magnetic_order": "ferromagnetic", "kind_of_order_is_decided_in_this_method": false}, "notes_on_the_results": {"notes": ["For the interpolation, each force constant, apart from the dipoles' part, which is summed by Ewald's method, is shared among its pair's periodic images, with weights that fall as the seventh power of their distance, and the shares are then adjusted to meet Born and Huang's conditions of rotational invariance and zero stress. That leaves the modes at the superlattice's own wavevectors as they were calculated.", "The zone's boundary is listed only where a wave doubles the cell. The softest mode there has 87% of its kinetic energy on Bi and 12% on O, and moves the atoms mostly along b. Bi moves furthest.", "The forces are those of its calculated ferromagnetic order at 0 K.", "The dispersion's lines are in the reciprocal axes of the conventional cell, and run from Γ up to the wave that doubles the primitive cell. A point with * is interpolated, which is least sure for the lowest branches, and can make a real mode imaginary, or an imaginary one real. At ζ = 0 the longitudinal modes have their shift for that direction.", "The remaining notes are on the crystal's structure and ground state.", "The magnetic order is undecided, since the lowest states are too close to rank with confidence."]}, "run_times": {"this_property": ["r²SCAN+U single point, 344 runs (spin-polarised): from 33 s (25 atoms, 64 k-points) to 7.5 min (50 atoms, 32 k-points) on 16 vCPUs, summing to 13 h.", "PBEsol+U single point, 2 runs (25 atoms, 24 k-points, spin-polarised): 35 to 38 s each on 4 vCPUs (AMD EPYC).", "PBEsol+U single point (25 atoms, 120 k-points, spin-polarised): 41 s on 16 vCPUs (AMD EPYC).", "PBEsol+U search for the lowest filling of the orbitals (25 atoms, 12 k-points, spin-polarised, light settings): 65 s on 4 vCPUs (AMD EPYC).", "PBEsol+U relaxation (25 atoms, 24 k-points, spin-polarised, 8 steps): 33 s on 16 vCPUs (AMD EPYC).", "PBEsol+U single point with band energies, 3 runs (25 atoms, 120 k-points, spin-polarised): from 34 s (bands at 10 k-points) to 69 s (bands at 24 k-points) on 16 vCPUs (AMD EPYC), summing to 2.7 min.", "PBEsol+U DFPT permittivity and Born charges with their ground state (25 atoms, 45 k-points, 96-point k-mesh for the field's response in a reduced basis, spin-polarised): 7.3 min on 16 vCPUs (AMD EPYC).", "phonopy, phonon spectrum and thermal properties from given force constants (25 atoms): 30 s on 4 vCPUs (Intel Xeon).", "phonopy, phonon spectrum and thermal properties from given force constants (25 atoms): 1.8 min on 1 vCPU (Intel Xeon).", "phonopy, phonon density of states from given force constants (25 atoms): 37 s on 1 vCPU (Intel Xeon).", "phonopy, phonon dispersion from given force constants (25 atoms): 1 s on 1 vCPU (Intel Xeon).", "Together these used 217 vCPU-hours."]}}